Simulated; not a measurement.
{"formula": "Tb3CuSnSe7", "space_group": "P6_3", "property": "Bader charges", "method": {"name": "r²SCAN, with Bader's analysis of the density", "program": "our DFT code", "known_error": "In our tests on ten compounds of lanthanides with 4f in the core, our DFT code's charge on the lanthanide was 0.03 to 0.08 e higher than VASP's, and no other element's differed by more."}, "notes": ["Sites are numbered by element in the order of the structure's list, and are given only where an element's atoms differ by 0.05 e or more.", "A Bader charge is not an oxidation state: in a salt it's usually smaller, and in an alloy it also counts how the atoms share the space.", "Our own script averages the atoms' charges, and gives any maximum of the density on a bond between two like atoms of a non-metal or metalloid to those atoms.", "The values leave out spin–orbit coupling.", "The remaining notes are on the crystal's structure and ground state.", "Tb is calculated as trivalent, with its 4f electrons held in the core, so their moment and levels are left out. Its PAW file is pslibrary's, regenerated with an added f projector that was set by agreement with VASP.", "r²SCAN puts Cu's and Ag's filled d levels too high, so such a compound's gap is typically 0.6 to 1.1 eV too narrow, and can close.", "The ground state's values with spin–orbit coupling are our DFT code's without it, plus the changes that VASP finds in r²SCAN, since our DFT code can't add it with our PAW files that hold 4f electrons in the core."], "values": {"mean_charges_e": {"Tb": 1.91, "Cu": 0.28, "Sn": 1.29, "Se": -1.04}, "charges_of_unlike_sites_e": {"Se1": -0.98, "Se2": -0.97, "Se3": -1.13}, "mean_basin_volumes_Å3": {"Tb": 17.3, "Cu": 15.0, "Sn": 18.6, "Se": 29.7}}, "structure": {"cell": {"a": 10.215, "c": 6.502}, "sites": [["Tb", "6c", 0.1535, 0.3583, 0], ["Cu", "2a", 0, 0, 0.3976], ["Sn", "2b", "1/3", "2/3", 0.5716], ["Se", "2b", "1/3", "2/3", 0.1836], ["Se", "6c", 0.08, 0.559, 0.7509], ["Se", "6c", 0.1172, 0.2628, 0.4241]], "relaxed_in": "r²SCAN", "starting_structure": "a calculated one from the Materials Project"}, "ground_state": {"method": "r²SCAN", "program": "our DFT code", "energy_above_hull_meV_per_atom": 17, "magnetic_order_without_4f_moments": "none"}, "run_times": {"this_property": ["Our DFT code, r²SCAN single point with Bader charges (24 atoms, 96 k-points): 40 s on 16 vCPUs (AMD EPYC)."]}}